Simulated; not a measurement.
{"material": "amorphous Ga₅Hf₅Te₉₀ oxide", "family": "optical oxide films and glasses", "design": {"base": "Te", "second": "Hf", "second_percent": 5, "third": "Ga", "third_percent": 5, "fourth": null, "fourth_percent": 0}, "nominal_atomic_percent": {"Ga": 1.68, "Hf": 1.68, "O": 66.39, "Te": 30.25}, "method": "One cell of this glass, which learned potentials quenched from the melt and DFT then relaxed. One cell's values scatter about the glass's. Springs kept the hot anions from pairing. So fast a quench leaves more disorder than a real glass has, and the composition may really crystallise or unmix. VASP then calculated the cells in r²SCAN+rVV10 at one k-point, without spin. A cell counts as relaxed if no force is over 0.15 eV/Å. A learned potential proposes how the ions follow a strain or a field, and directions in which it slides are pinned. That can leave one cell's modulus a fifth too high. The moduli are Voigt's averages, an upper bound. Neighbours are counted within 1.32 times the cation's usual distance to its three nearest anions, and their means are over the cations. The mean bond length averages each kind of bond's median. The formation energy is from the elements' crystals and molecules, whose runs had their own cutoff and k-meshes, with no correction. The electrons' responses are plain r²SCAN's. The spectrum is of independent electrons on a finer mesh, with the empty bands raised by HSE06's shift. Tauc's line is fitted where α is 30,000 to 200,000 per cm, and no gap is given where it ends well below the cells' lowest transitions. The index is at 633 nm, from ε∞ in a finite field, with that spectrum's dispersion.", "check_against_measurements": {"summary": "Against measurements on dense films and bulk glasses of oxides and oxynitrides, this method's mean error, and its root-mean-square error in a change, were: density 1% low and 5% (45 cases); Young's modulus 18% low and 21% (29 cases); index 1% high and 3% (34 cases); dielectric constant κ 3% low and 37% (76 cases); Tauc gap 13% low and 23% (31 cases, and 1 with no value). Over amorphous materials of all sorts, they were 1% high and 2% for 50 bond lengths, and 1% high and 13% for 53 coordination numbers. No formation energy or thermal conductivity was compared.", "properties": {"density": {"bar": "met", "least_change_taken_as_resolved": "12%"}, "Young's modulus": {"bar": "missed, with an error in a change of 21% (23% among films), against a bar of 11% and 64% for predicting no change", "least_change_taken_as_resolved": "26%"}, "refractive index": {"bar": "missed, with an error in a change of 4.1% among films, against a bar of 3.5% and 19% for predicting no change", "least_change_taken_as_resolved": "7%"}, "dielectric constant κ": {"bar": "missed, with an error in a change of 37% (45% among films), against a bar of 15% and 90% for predicting no change", "least_change_taken_as_resolved": "57%"}, "Tauc gap": {"bar": "missed, with an error in a change of 23%, against a bar of 9% and 39% for predicting no change", "least_change_taken_as_resolved": "26%"}, "mean bond length": {"bar": "missed, with an error in a change of 2.7% among films, against a bar of 2% and 22% for predicting no change", "least_change_taken_as_resolved": "4%"}, "mean coordination number": {"bar": "missed, with an error in a change of 13% (15% among films), against a bar of 10% and 69% for predicting no change", "least_change_taken_as_resolved": "17%"}}}, "atoms_in_the_cell": {"Ga": 2, "Hf": 2, "O": 67, "Te": 30}, "density_g_per_cm3": 5.73, "youngs_modulus_gpa": 50.944, "mean_coordination": 4.265, "mean_bond_length_angstrom": 1.973, "formation_energy_ev_per_atom": -1.284, "static_dielectric_constant": 21.93, "refractive_index": 2.181, "tauc_gap_ev": 3.479, "bulk_modulus_gpa": 33.385, "shear_modulus_gpa": 20.448, "electronic_dielectric_constant": 4.481, "hse06_gap_between_levels_at_gamma_ev": 3.324, "failures": [], "structure_from_the_learned_potential": {"cubic_cell_side_angstrom": 11.467, "positions_angstrom": {"Ga": [[1.898, 8.082, 3.969], [10.285, 4.0, 2.672]], "Hf": [[7.351, 2.678, 0.548], [11.054, 10.238, 5.368]], "O": [[3.878, 0.694, 5.123], [1.285, 8.99, 5.59], [5.822, 8.21, 3.304], [10.476, 8.462, 4.312], [3.773, 2.99, 3.616], [9.301, 11.292, 5.097], [5.615, 5.336, 9.003], [1.14, 1.117, 10.238], [10.837, 3.676, 10.497], [4.61, 2.129, 7.679], [4.541, 9.062, 8.245], [6.07, 2.824, 9.965], [0.006, 10.905, 7.383], [3.225, 4.35, 8.958], [8.553, 2.344, 10.454], [0.693, 4.405, 2.491], [0.911, 0.499, 5.313], [5.94, 10.99, 3.565], [3.409, 7.469, 4.844], [10.582, 2.273, 3.174], [8.958, 10.476, 1.151], [8.839, 3.924, 1.457], [9.111, 8.599, 10.607], [7.039, 9.544, 5.709], [1.953, 5.464, 6.926], [4.499, 10.139, 11.052], [8.64, 6.874, 8.364], [9.827, 5.834, 2.848], [6.042, 7.984, 10.374], [4.216, 6.218, 11.332], [7.426, 5.426, 6.733], [1.489, 8.68, 8.589], [9.195, 6.157, 0.136], [9.034, 3.979, 4.697], [6.558, 4.597, 0.191], [8.085, 1.461, 2.016], [4.524, 4.801, 6.241], [4.625, 5.711, 3.412], [0.127, 2.305, 7.48], [10.649, 1.359, 0.608], [11.028, 7.086, 6.965], [0.056, 4.047, 5.305], [2.787, 8.204, 10.891], [5.426, 2.273, 1.364], [0.264, 10.452, 3.357], [0.746, 6.458, 4.636], [2.567, 2.884, 5.995], [6.591, 3.691, 3.087], [2.054, 3.673, 11.194], [6.337, 0.502, 6.191], [7.328, 9.647, 8.491], [9.514, 9.236, 6.61], [8.338, 7.916, 1.962], [1.943, 11.114, 1.107], [6.563, 0.624, 11.347], [7.23, 6.027, 4.278], [2.864, 9.659, 3.366], [6.388, 9.709, 1.272], [2.843, 10.608, 7.104], [3.726, 1.2, 11.081], [9.319, 11.275, 9.961], [10.95, 6.861, 9.839], [9.844, 4.283, 7.47], [0.221, 9.373, 10.881], [0.848, 5.94, 0.129], [7.481, 2.864, 7.58], [1.583, 7.338, 2.27]], "Te": [[8.034, 10.241, 10.975], [6.175, 8.177, 8.436], [8.224, 10.723, 6.647], [4.417, 2.46, 5.625], [3.84, 5.642, 7.779], [1.924, 5.569, 1.679], [10.485, 7.655, 0.102], [9.77, 0.743, 2.295], [1.891, 9.777, 10.224], [1.94, 11.26, 3.091], [1.414, 0.704, 7.151], [4.888, 4.481, 10.604], [10.284, 2.863, 6.208], [7.393, 9.383, 2.834], [4.986, 0.148, 0.824], [7.205, 4.281, 5.021], [6.276, 1.664, 8.481], [1.9, 4.679, 5.216], [8.183, 5.889, 1.749], [4.852, 3.886, 2.356], [4.595, 8.19, 0.217], [2.647, 8.754, 7.03], [0.864, 4.666, 10.036], [10.147, 8.06, 8.362], [1.988, 1.634, 0.329], [5.258, 10.665, 5.262], [10.255, 1.564, 10.164], [5.3, 6.96, 4.656], [8.159, 4.823, 8.343], [10.361, 6.774, 5.066]]}}, "structure_relaxed_by_dft": {"cubic_cell_side_angstrom": 11.607, "positions_angstrom": {"Ga": [[1.907, 8.102, 4.006], [10.237, 4.078, 2.765]], "Hf": [[7.381, 2.685, 0.525], [11.236, 10.433, 5.467]], "O": [[4.016, 0.755, 5.321], [1.361, 9.164, 5.653], [5.853, 8.297, 3.344], [10.715, 8.62, 4.413], [3.881, 3.017, 3.704], [9.467, 11.455, 5.25], [5.674, 5.348, 9.089], [1.137, 1.045, 10.425], [10.966, 3.625, 10.591], [4.803, 2.248, 7.759], [4.7, 9.302, 8.233], [6.159, 2.837, 10.088], [0.025, 11.056, 7.509], [3.232, 4.518, 9.104], [8.653, 2.309, 10.62], [0.534, 4.487, 2.596], [0.908, 0.605, 5.481], [6.012, 11.153, 3.662], [3.46, 7.563, 4.884], [10.633, 2.309, 3.16], [8.979, 10.562, 1.195], [8.848, 3.996, 1.441], [9.269, 8.72, 10.703], [7.179, 9.718, 5.823], [2.033, 5.549, 7.016], [4.463, 10.233, 11.268], [8.791, 6.997, 8.335], [9.839, 5.968, 2.748], [6.032, 8.137, 10.449], [4.36, 6.26, 11.455], [7.566, 5.472, 6.758], [1.562, 8.771, 8.634], [9.186, 6.252, 0.052], [9.202, 4.097, 4.624], [6.606, 4.611, 0.148], [8.178, 1.494, 1.979], [4.574, 4.884, 6.343], [4.673, 5.749, 3.49], [0.092, 2.347, 7.651], [10.738, 1.318, 0.635], [11.218, 7.232, 7.034], [0.161, 4.081, 5.471], [2.906, 8.215, 10.86], [5.487, 2.332, 1.392], [0.255, 10.746, 3.48], [0.787, 6.571, 4.734], [2.687, 2.949, 6.109], [6.658, 3.764, 3.128], [2.035, 3.631, 11.263], [6.533, 0.55, 6.272], [7.469, 9.737, 8.617], [9.682, 9.376, 6.714], [8.266, 8.021, 1.833], [1.879, 11.279, 1.2], [6.572, 0.599, 11.479], [7.281, 6.096, 4.306], [2.756, 9.646, 3.258], [6.363, 9.866, 1.31], [2.825, 10.794, 7.255], [3.745, 1.152, 11.262], [9.398, 11.385, 10.173], [11.021, 6.903, 9.923], [9.99, 4.394, 7.534], [0.319, 9.324, 11.012], [0.755, 5.869, 0.138], [7.667, 2.944, 7.735], [1.575, 7.306, 2.295]], "Te": [[8.146, 10.311, 11.13], [6.254, 8.332, 8.516], [8.382, 10.855, 6.762], [4.544, 2.534, 5.711], [3.923, 5.734, 7.893], [1.8, 5.534, 1.727], [10.559, 7.657, 0.039], [9.848, 0.783, 2.321], [1.93, 9.786, 10.291], [1.994, 11.334, 3.125], [1.414, 0.727, 7.301], [4.951, 4.531, 10.712], [10.492, 2.952, 6.345], [7.416, 9.444, 2.807], [5.037, 0.085, 0.837], [7.366, 4.35, 4.991], [6.432, 1.742, 8.589], [1.999, 4.695, 5.359], [8.221, 5.953, 1.686], [4.911, 3.914, 2.404], [4.631, 8.234, 0.174], [2.715, 8.945, 7.067], [0.85, 4.633, 10.163], [10.28, 8.16, 8.438], [2.013, 1.609, 0.334], [5.422, 10.871, 5.385], [10.349, 1.541, 10.353], [5.329, 7.035, 4.684], [8.284, 4.917, 8.369], [10.582, 6.94, 5.174]]}}, "run_times": ["melt and quench on the learned potential PET-MAD-S 1.6 (with VASP's single points, to correct its pressure), 6 runs (99 to 101 atoms): 5,011 to 6,570 s each on 4 vCPUs (AMD EPYC, Intel Xeon).", "r²SCAN+rVV10 relaxation in VASP, 6 runs (99 to 101 atoms): 615 to 4,354 s each on 16 vCPUs (AMD EPYC, Intel Xeon).", "r²SCAN response to a field in VASP, 4 runs (101 atoms): 802 to 1,780 s each on 16 vCPUs (AMD EPYC, Intel Xeon).", "r²SCAN+rVV10 force constants in VASP, 4 runs (101 atoms): 1,060 to 1,456 s each on 16 vCPUs (AMD EPYC, Intel Xeon).", "r²SCAN+rVV10 elastic constants in VASP, 6 runs (99 to 101 atoms): 882 to 3,478 s each on 16 vCPUs (AMD EPYC, Intel Xeon).", "HSE06 levels in VASP, 4 runs (101 atoms): 155 to 244 s each on 16 vCPUs (AMD EPYC, Intel Xeon).", "r²SCAN optical spectrum in VASP, 4 runs (101 atoms): 380 to 1,371 s each on 16 vCPUs (AMD EPYC, Intel Xeon)."]}